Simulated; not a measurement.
{"what": "The passage of one Fe atom through monolayer 1H-WS₂ with one S vacancy in the upper face.", "series": ["Metals through monolayer 1H-WS₂ with one S vacancy in the upper face (the metal changes)", "Fe through openings in monolayer 1H-WS₂ (the opening changes)", "Fe through sheets with one chalcogen vacancy in the upper face (the sheet changes)"], "method": "Plane-wave PAW DFT in our DFT code, with a smooth cutoff about 510 eV, Gaussian smearing of 0.01 eV, a dipole correction and a search for lower electronic states at each minimum and top. Structures, and every value that names no other method, are from r²SCAN+rVV10 on Γ alone, at its own lattice constant. The values of HSE06+rVV10, rev-vdW-DF2, RPBE are single points at those structures, and not their own minima or saddles. HSE06's rVV10 has our DFT code's own fitted damping. RPBE has no dispersion. Each value under energies includes the change that r²SCAN+rVV10 gave on a Γ-centred 3×3 k-mesh. The periodic cell is neutral, with one guest, and the sheet free-standing, with no substrate, metal film or field. Energies are static, with no zero-point or thermal terms, and with collinear spin and no spin–orbit coupling.", "search": "The learned potential PET-MAD-S 1.6 proposed the structures: it dropped the atom on up to ten spots of each face (or of one, where they're alike) and put it at 16 random places in the sheet, all within 2.4 Å of the defect's middle, and relaxed 14 ways through, of which 3 had their minima relaxed in DFT. The minima and tops given here were then relaxed in r²SCAN+rVV10, with every atom free and the cell fixed, the tops by a climbing elastic band. The atom was also dropped into the widest channel in r²SCAN+rVV10 itself. The path is the lowest over all those hops, which may be joined through copies by symmetry. Hops that looked far lower than the highest weren't climbed. No path was tried on which the atom stays behind in place of one of the sheet's, so a lower route may exist.", "lab_check": "The barriers are unchecked, as we found no measured one for a metal's passage through a known opening. Against related measurements, mostly on supported sheets or bulk crystals, r²SCAN+rVV10 missed two of our marks. Taking a top under the free atom's energy plus 0.3 eV as passable, it gave 4 of 5 reported outcomes (3 of them inferred with DFT's help), but not the only one that was blocked, Au at bilayer silica. For K on graphene it gave a binding 46% (0.46 eV) stronger, and a height just over 7% lower, than those on graphite, against marks of 25% and 7%. It met our marks on 6 bond lengths in graphene's holes (1.2% off on average; 4 are EXAFS fits of N-doped carbon powders) and on adatoms' sites and magnetism (5 of 6 right, but not Co's site).", "known_errors": "The search can miss a lower path or minimum. A second one, with other random starts and twice the effort, moved 5 of 58 random cases' barriers by over 0.1 eV: one down by 0.4 eV (53%), and four up by 8 to 14%. Another learned potential led DFT to a barrier over 0.1 eV lower in 2 of 27 (by 4 to 5%), and to such a deeper minimum in 1 of 28 (by 7% of its binding). Cells about twice as large moved 10 barriers by 0.05 eV on average (1.5% of their mean, but 45% of the smallest), and their binding energies by up to 7%, though the cases that depend most on the k-mesh weren't among them. In 4 cases VASP, on the same structures, differed by up to 0.02 eV in the barrier (at most 8%) and up to 0.13 eV in the binding energy (29% of that one).", "definitions": "A minimum counts if the guest has pulled none of the sheet's atoms from its place and lies within 3.2 Å of the defect's axis, or else only where no other was found. A landing is the lowest such one that an atom dropped from that side relaxed into, which can lie within the sheet, or at which the proposed paths stopped at over 2.1 Å from the middle on that side, if the way from there has the same top. A barrier is the path's top over that landing, so it leaves out the energy to get away again afterwards. The binding energy is the free atom's and the empty sheet's, less that of the deepest minimum that counts, which needn't lie on the path. A height is over the sheet's middle plane, as that lies about the atom. The solid metal is bcc Fe.", "empty_sheet": {"cell": "W27S53", "unstrained_lattice_constant_A": 3.17, "faces_are_alike": false, "widest_straight_channel_radius_to_the_nuclei_A": 1.76, "cell_moment_muB": {"r²SCAN+rVV10": 0.0, "HSE06+rVV10": 0.0, "rev-vdW-DF2": 0.0, "RPBE": 0.0}, "highest_filled_and_lowest_empty_level_from_the_upper_vacuum_eV": {"r²SCAN+rVV10": [-5.93, -4.42], "HSE06+rVV10": [-6.2, -4.24]}, "about": "This is the lowest form that was found from starts near the plain cut. One whose atoms have hopped to other sites could be lower.", "largest_move_as_the_opening_relaxed_A": 0.14}, "free_atom_moment_muB": {"r²SCAN+rVV10": 4.0, "HSE06+rVV10": 4.0, "rev-vdW-DF2": 4.0, "RPBE": 4.0}, "energies": {"barrier_from_above_eV": {"r²SCAN+rVV10": 4.18, "HSE06+rVV10": 4.86, "rev-vdW-DF2": 3.78, "RPBE": 4.2}, "barrier_from_below_eV": {"r²SCAN+rVV10": 2.41, "HSE06+rVV10": 3.18, "rev-vdW-DF2": 1.95, "RPBE": 2.45}, "binding_energy_eV": {"r²SCAN+rVV10": 3.63, "HSE06+rVV10": 3.09, "rev-vdW-DF2": 3.67, "RPBE": 2.94}, "top_over_the_free_atom_eV": {"r²SCAN+rVV10": 0.56, "HSE06+rVV10": 1.77, "rev-vdW-DF2": 0.11, "RPBE": 1.26}, "deepest_minimum_over_the_solid_metal_eV": {"r²SCAN+rVV10": 1.26}, "top_over_the_solid_metal_eV": {"r²SCAN+rVV10": 5.44}, "deepest_minimum_over_an_adatom_on_the_perfect_sheet_eV": {"r²SCAN+rVV10": -1.97, "HSE06+rVV10": -2.47, "rev-vdW-DF2": -1.72, "RPBE": -1.72}, "top_over_an_adatom_on_the_perfect_sheet_eV": {"r²SCAN+rVV10": 2.21, "HSE06+rVV10": 2.4, "rev-vdW-DF2": 2.06, "RPBE": 2.47}}, "agreement": {"barrier_from_above": "The 4 functionals span 1.08 eV (26% of r²SCAN+rVV10's value), and agree on the sign.", "binding_energy": "The 4 functionals span 0.73 eV (20% of r²SCAN+rVV10's value), and agree on the sign.", "top_over_the_free_atom": "The 4 functionals span 1.66 eV (296% of r²SCAN+rVV10's value), and agree on the sign."}, "rates": {"about": "log₁₀ of the passages a second of an atom at the upper landing, by Arrhenius's law with an assumed, and not calculated, attempt frequency of 10¹³ per second. It leaves out getting away on the far side, and the atom's leaving by easier ways.", "at_100_C": {"r²SCAN+rVV10": -43.5, "HSE06+rVV10": -52.6, "rev-vdW-DF2": -38.1, "RPBE": -43.7, "spread_in_decades": 14.6}, "at_400_C": {"r²SCAN+rVV10": -18.3, "HSE06+rVV10": -23.4, "rev-vdW-DF2": -15.3, "RPBE": -18.4, "spread_in_decades": 8.1}}, "landing_from_above": {"height_A": 1.83, "nearest_neighbours_A": {"W": [2.55, 2.57, 2.59]}, "guest_hirshfeld_moment_muB": 2.67, "guest_bader_charge_e": 0.33, "largest_move_of_a_sheet_atom_A": 0.05, "cell_moment_muB": {"r²SCAN+rVV10": 2.0, "HSE06+rVV10": 2.0, "rev-vdW-DF2": 2.0, "RPBE": 2.0}, "highest_filled_and_lowest_empty_level_from_the_upper_vacuum_eV": {"r²SCAN+rVV10": [-4.78, -4.16], "HSE06+rVV10": [-5.81, -4.01]}}, "landing_from_below": {"height_A": -2.81, "nearest_neighbours_A": {"S": [2.24, 2.24, 2.26], "W": [2.79]}, "guest_hirshfeld_moment_muB": 2.7, "guest_bader_charge_e": 0.75, "largest_move_of_a_sheet_atom_A": 0.08, "cell_moment_muB": {"r²SCAN+rVV10": 2.0, "HSE06+rVV10": 2.0, "rev-vdW-DF2": 2.0, "RPBE": 2.0}, "highest_filled_and_lowest_empty_level_from_the_upper_vacuum_eV": {"r²SCAN+rVV10": [-4.9, -4.39], "HSE06+rVV10": [-5.18, -4.19]}}, "top_of_the_path": {"height_A": -0.26, "nearest_neighbours_A": {"W": [2.2, 2.24, 2.26], "S": [2.25, 2.3, 2.31, 2.43, 2.48]}, "guest_hirshfeld_moment_muB": 1.67, "guest_bader_charge_e": 0.38, "largest_move_of_a_sheet_atom_A": 0.48, "cell_moment_muB": {"r²SCAN+rVV10": 2.0, "HSE06+rVV10": 2.0, "rev-vdW-DF2": 2.0, "RPBE": 2.0}, "highest_filled_and_lowest_empty_level_from_the_upper_vacuum_eV": {"r²SCAN+rVV10": [-5.17, -4.69], "HSE06+rVV10": [-5.45, -4.55]}, "energy_of_bending_the_sheet_alone_eV": 4.07}, "path": {"about": "From above to below, in r²SCAN+rVV10, without the finer mesh. Energies count from the landing from above, and the images' include the smearing's entropy.", "steps": [{"minimum_eV": 0.0, "height_A": 1.83, "nearest_neighbours_A": {"W": [2.55, 2.57, 2.59]}}, {"hop": "climbed", "top_eV": 4.15, "images_height_A": [1.83, 1.72, 1.1, 0.39, -0.26, -0.75, -1.45, -1.97, -2.54], "images_eV": [0.0, 0.27, 1.41, 3.28, 4.15, 3.71, 2.6, 2.42, 2.03], "images_cell_moment_muB": [2.0, 2.0, 2.0, 2.0, 2.0, 2.0, 2.0, 2.0, 2.0]}, {"minimum_eV": 2.03, "height_A": -2.54, "nearest_neighbours_A": {"S": [2.16, 2.16, 2.17], "W": [3.09, 3.12, 3.13]}}, {"hop": "climbed", "top_eV": 2.39, "images_height_A": [-2.54, -2.83, -2.98, -2.95, -2.81], "images_eV": [2.03, 2.27, 2.39, 2.05, 1.77], "images_cell_moment_muB": [2.0, 2.0, 2.0, 2.0, 2.0]}, {"minimum_eV": 1.77, "height_A": -2.81, "nearest_neighbours_A": {"S": [2.24, 2.24, 2.26], "W": [2.79]}}], "crosses_this_far_from_the_axis_A": 1.8, "higher_paths_tops_eV": [4.22, 5.03]}, "structures": {"about": "Cartesian positions in Å, from r²SCAN+rVV10, of the guest and of 24 of the sheet's atoms about its way.", "cell": [[14.265, 8.236, 0.0], [-14.265, 8.236, 0.0], [0.0, 0.0, 17.0]], "empty": ["W 3.14 -1.81 -0.03", "W 1.51 0.87 -0.09", "S 3.07 0.00 1.52", "S 3.16 0.02 -1.60", "W -1.51 0.87 -0.09", "S 0.00 0.00 -1.70", "W -3.16 3.64 0.00", "S -1.54 2.66 1.52", "S -1.60 2.73 -1.60", "W 0.00 3.63 -0.03", "S 1.54 2.66 1.52", "S 1.60 2.73 -1.60", "W -1.57 -4.56 0.00", "W -3.14 -1.81 -0.03", "S -1.54 -2.66 1.52", "S -1.56 -2.75 -1.60", "W 0.00 -1.75 -0.09", "S 1.54 -2.66 1.52", "S 1.56 -2.75 -1.60", "S -4.72 -2.72 1.56", "S -4.76 -2.75 -1.56", "W -4.73 0.92 0.01", "S -3.07 0.00 1.52", "S -3.16 0.02 -1.60"], "landing_from_above": ["Fe -0.03 -0.01 1.74", "W 3.16 -1.82 -0.03", "W 1.56 0.90 -0.09", "S 3.09 -0.01 1.53", "S 3.19 0.00 -1.61", "W -1.56 0.90 -0.10", "S 0.00 0.00 -1.67", "W -3.16 3.65 0.00", "S -1.54 2.68 1.52", "S -1.59 2.77 -1.61", "W 0.00 3.65 -0.03", "S 1.54 2.68 1.53", "S 1.59 2.76 -1.61", "W -1.58 -4.56 0.00", "W -3.16 -1.83 -0.03", "S -1.55 -2.66 1.53", "S -1.60 -2.76 -1.61", "W 0.00 -1.80 -0.10", "S 1.55 -2.68 1.53", "S 1.60 -2.76 -1.61", "S -4.73 -2.73 1.56", "S -4.77 -2.76 -1.56", "W -4.74 0.91 0.00", "S -3.08 -0.01 1.53", "S -3.19 0.00 -1.61"], "landing_from_below": ["Fe -1.65 0.96 -2.89", "W 3.15 -1.82 -0.04", "W 1.53 0.84 -0.08", "S 3.07 -0.02 1.54", "S 3.17 0.02 -1.60", "W -1.55 0.92 -0.10", "S 0.01 -0.01 -1.70", "W -3.18 3.66 -0.01", "S -1.55 2.68 1.51", "S -1.60 2.80 -1.63", "W 0.01 3.63 -0.04", "S 1.53 2.65 1.52", "S 1.60 2.72 -1.59", "W -1.57 -4.56 0.00", "W -3.13 -1.82 -0.04", "S -1.51 -2.66 1.51", "S -1.56 -2.76 -1.60", "W 0.05 -1.77 -0.10", "S 1.55 -2.67 1.53", "S 1.58 -2.77 -1.61", "S -4.71 -2.72 1.56", "S -4.76 -2.76 -1.55", "W -4.75 0.93 -0.01", "S -3.08 0.01 1.50", "S -3.22 -0.01 -1.63"], "top_of_the_path": ["Fe -1.59 -0.85 -0.37", "W 3.26 -1.87 -0.04", "W 1.60 0.83 -0.07", "S 3.11 -0.06 1.55", "S 3.21 -0.01 -1.59", "W -1.63 1.33 -0.15", "S 0.02 0.05 -1.66", "W -3.17 3.74 -0.03", "S -1.57 2.85 1.60", "S -1.60 3.01 -1.74", "W 0.00 3.70 -0.02", "S 1.53 2.63 1.53", "S 1.60 2.73 -1.57", "W -1.57 -4.58 -0.01", "W -3.48 -2.02 -0.07", "S -1.50 -2.60 1.39", "S -1.61 -2.79 -1.62", "W 0.39 -1.92 -0.11", "S 1.72 -2.76 1.60", "S 1.77 -2.85 -1.70", "S -4.87 -2.81 1.64", "S -4.96 -2.87 -1.65", "W -4.78 0.93 -0.05", "S -3.08 0.00 1.35", "S -3.26 0.01 -1.69"]}, "run_times": ["relaxation with r²SCAN+rVV10 in our DFT code (3 atoms): 5 s on 8 vCPUs (AMD EPYC).", "starting structures, relaxed by the learned potential PET-MAD-S 1.6 (80 atoms): 53 s on 4 vCPUs (AMD EPYC).", "r²SCAN+rVV10 relaxations in our DFT code, with searches for lower electronic states, 27 runs (80 to 81 atoms): 63 to 2,471 s each on 16 vCPUs (AMD EPYC, Intel Xeon).", "a search for resting places and paths, by the learned potential PET-MAD-S 1.6 (81 atoms): 1,565 s on 8 vCPUs (AMD EPYC).", "r²SCAN+rVV10 climbing elastic band in our DFT code, with a search for lower electronic states at its top, 6 runs (81 atoms): 1,524 to 3,825 s each on 16 vCPUs (AMD EPYC, Intel Xeon).", "single points in our DFT code, with searches for lower electronic states, by r²SCAN+rVV10, rev-vdW-DF2, RPBE, 5 runs (1 to 81 atoms): 396 to 3,121 s each on 16 vCPUs (AMD EPYC, Intel Xeon, Intel Xeon 6975P-C, Intel Xeon Platinum 8488C).", "HSE06+rVV10 single point in our DFT code, started from r²SCAN+rVV10's, with searches for lower electronic states, 3 runs (81 atoms): 42 to 88 s each on one H100.", "single points in our DFT code, with searches for lower electronic states, by r²SCAN+rVV10 (80 atoms): 1,616 s on 16 vCPUs (Intel Xeon).", "HSE06+rVV10 single point in our DFT code, started from r²SCAN+rVV10's, with searches for lower electronic states, 2 runs (1 to 80 atoms): 28 to 32 s each on one H200.", "r²SCAN+rVV10 relaxation of the solid metal in our DFT code (1 atoms): 9 s on 8 vCPUs (AMD EPYC)."]}